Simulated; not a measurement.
{"formula": "Co3RhSe8", "space_group": "C2/m", "property": "band gap", "method": {"name": "HSE06, without phonons or spin–orbit coupling", "program": "dft", "known_error": "In our tests HSE06 closed several narrow gaps, of up to 0.3 eV, and an optical one of 0.75 eV. A zero can also be false where the real crystal has a lower symmetry."}, "notes": ["The calculation keeps the crystal's symmetry, so it could miss a gap that needs orbitals or charges to order, or atoms to pair."], "structure": {"cell": {"a": 10.276, "b": 7.004, "c": 7.948, "beta": 130.32}, "sites": [["Co", "2a", 0, 0, 0], ["Co", "4f", 0.25, 0.25, 0.5], ["Rh", "2b", 0, 0.5, 0], ["Se", "4i", 0.0468, 0, 0.3335], ["Se", "4i", 0.4514, 0, 0.6547], ["Se", "8j", 0.2114, 0.2411, 0.1727]], "relaxed_in": "r²SCAN+rVV10", "starting_structure": "a calculated one from the Alexandria database"}, "values": {"band_gap_eV": 0.0}, "ground_state": {"method": "r²SCAN+rVV10", "program": "dft", "energy_above_hull_meV_per_atom": 68, "band_gap_eV": 0.0, "magnetic_order": "none"}, "run_times": {"this_property": ["HSE06 single point with band energies (12 atoms, 72 k-points, bands at 11 k-points): 39 s on 16 vCPUs (AMD EPYC).", "HSE06 single point (12 atoms, 72 k-points): 28 s on 16 vCPUs (AMD EPYC).", "Together these used 18 vCPU-minutes."]}}